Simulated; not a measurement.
{"material": "amorphous Dy₀.₈Zr₀.₂O₁.₆ on GaN", "family": "amorphous insulators on GaN and silicon carbide", "design": {"channel": "GaN", "host": "Dy", "guest": "Zr", "share": 0.2, "nitrogen": 0}, "what": "one cell of amorphous Dy₀.₈Zr₀.₂O₁.₆", "formula": "Dy32Zr8O64", "method": "Quenched from the melt with the learned potential PET-MAD, which also gave the vibrations, and relaxed with its cell in r²SCAN (our DFT code). The gap with vibrations is from one snapshot, so its difference from the gap at rest is noisy. A gap is at Γ. It passes over one filled level for every 20 anions, and up to as many empty ones that are spread over fewer than ten atoms. The optical permittivity is from r²SCAN in VASP.", "check_against_measurements": {"summary": "Barriers for holes were compared with 18 photoemission values from three groups, mostly of simple oxides on GaN. A change of insulator within one group's values was 0.63 eV off, against 1.03 eV for predicting no change, but among the metal oxides alone it was hardly better than predicting no change. Barriers for electrons failed the same check (1.6 eV off, no better than no change), and oxynitrides, the interface's own dipole and the other properties are unchecked.", "properties": {"barrier for holes": {"bar": "missed, with an error in a change of 0.63 eV, where 0.5 was allowed and predicting no change gives 1.03", "least_change_taken_as_resolved": "0.65 eV"}}, "failed": {"barrier for electrons": "an error in a change of 1.63 eV, against a bar of 0.50 and 1.60 for predicting no change"}}, "known_limit": "Against 12 measured cases on GaN and SiC, ten of this method's conduction edges were within about 0.8 eV, as often high as low. MgO's was about 3 eV too low, and that of an oxide of Al and Ti 1.5 eV too high. So a change in the barrier for electrons between insulators was no better than predicting none. Where our DFT code holds a lanthanide's 4f shell in the core, it uses pslibrary's PAW files with an added f projector. That projector was set by agreement with VASP, so a repeat in VASP isn't wholly independent.", "caveats": ["The learned potential treated Dy as Y. DFT has Dy with its 4f shell in the core, so the edges leave out any 4f levels.", "By our own rule, a cell is partly crystallised if its cations' strongest Bragg peak is over half a perfect crystal's. Glassy ones have 0.15 to 0.4 of it, and some lie between.", "The hybrid's gaps of these glasses can miss those of real films by about 2 eV either way. Silica's is 9.9 eV against a measured 8.9 (Afanas'ev and Stesmans, 2000), and MgO's barriers on GaN are 2.3 eV for holes and 0.1 for electrons, against a measured 1.2 and 2.8 (Supardan and colleagues, 2019)."], "quench_ps": 14.7, "partly_crystallised": false, "density_g_cm3": 7.771, "optical_permittivity_zz": 4.024, "gap_ev": {"r2scan": 4.093, "hse06": 5.079, "dielectric_dependent_pbe0": 5.803, "dielectric_dependent_pbe0_with_vibrations": 5.806}, "cations": {"Dy": {"anions_around": 6.562, "median_bond_angstrom": 2.293}, "Zr": {"anions_around": 6.0, "median_bond_angstrom": 2.094}}, "largest_force_left_ev_angstrom": 0.044, "structure_from_learned_potential": {"lattice_angstrom": [[11.483, 0.0, 0.0], [0.0, 11.483, 0.0], [0.0, 0.0, 11.483]], "sites_fractional": [["O", 0.6958, 0.4915, 0.5871], ["Dy", 0.1778, 0.2306, 0.0993], ["Dy", 0.5428, 0.4736, 0.4775], ["Dy", 0.7551, 0.7478, 0.1952], ["O", 0.8876, 0.0953, 0.0422], ["O", 0.1175, 0.8984, 0.4875], ["O", 0.3808, 0.8373, 0.4142], ["Dy", 0.4271, 0.1756, 0.6068], ["Dy", 0.9412, 0.09, 0.2212], ["Zr", 0.2194, 0.4567, 0.6156], ["O", 0.2547, 0.2789, 0.6133], ["O", 0.4286, 0.793, 0.155], ["Dy", 0.7359, 0.5506, 0.9539], ["Dy", 0.0359, 0.5969, 0.4467], ["O", 0.5879, 0.6117, 0.8294], ["O", 0.5975, 0.5602, 0.3192], ["O", 0.3744, 0.8225, 0.9258], ["O", 0.1299, 0.4192, 0.7678], ["Dy", 0.3511, 0.7006, 0.5535], ["O", 0.4988, 0.283, 0.7596], ["Dy", 0.2796, 0.9096, 0.0731], ["Dy", 0.4625, 0.9441, 0.809], ["O", 0.5404, 0.6811, 0.5281], ["O", 0.3188, 0.8322, 0.6901], ["O", 0.5906, 0.0561, 0.5675], ["Zr", 0.9361, 0.1698, 0.6505], ["O", 0.8317, 0.9013, 0.8557], ["Zr", 0.9516, 0.5078, 0.781], ["O", 0.086, 0.8743, 0.8041], ["Dy", 0.4689, 0.4679, 0.8077], ["O", 0.7052, 0.3465, 0.3868], ["O", 0.3315, 0.0725, 0.7398], ["Dy", 0.6837, 0.1619, 0.4338], ["O", 0.3655, 0.5836, 0.3967], ["O", 0.8829, 0.6845, 0.0518], ["O", 0.2675, 0.2826, 0.2834], ["O", 0.7127, 0.9113, 0.1192], ["Dy", 0.2153, 0.2299, 0.8102], ["O", 0.0126, 0.8802, 0.0291], ["O", 0.4842, 0.2784, 0.4502], ["O", 0.1537, 0.4207, 0.1231], ["Zr", 0.8285, 0.4006, 0.5012], ["Dy", 0.9116, 0.8997, 0.4499], ["O", 0.4998, 0.2711, 0.1801], ["Zr", 0.2366, 0.9549, 0.3618], ["O", 0.1881, 0.6951, 0.0267], ["Dy", 0.0556, 0.743, 0.1609], ["O", 0.586, 0.8452, 0.7002], ["O", 0.7627, 0.8258, 0.5481], ["Dy", 0.7215, 0.0308, 0.9721], ["O", 0.9827, 0.2667, 0.1776], ["O", 0.5078, 0.0331, 0.0102], ["Dy", 0.5388, 0.9489, 0.185], ["O", 0.6868, 0.2233, 0.9697], ["O", 0.6071, 0.8068, 0.3116], ["O", 0.4114, 0.5559, 0.1703], ["O", 0.0578, 0.64, 0.8369], ["O", 0.7708, 0.2417, 0.5982], ["O", 0.0874, 0.1154, 0.7247], ["Dy", 0.6055, 0.4389, 0.173], ["O", 0.9449, 0.5094, 0.6031], ["O", 0.7849, 0.4286, 0.1054], ["O", 0.905, 0.4852, 0.3678], ["O", 0.6324, 0.6386, 0.0914], ["O", 0.3285, 0.5721, 0.8733], ["Dy", 0.4929, 0.2322, 0.992], ["Dy", 0.6779, 0.6734, 0.6689], ["Dy", 0.8799, 0.2858, 0.9829], ["Dy", 0.7393, 0.9623, 0.695], ["O", 0.9806, 0.2736, 0.514], ["O", 0.9729, 0.4673, 0.9653], ["Dy", 0.4539, 0.6592, 0.011], ["Zr", 0.4713, 0.6826, 0.2938], ["O", 0.0651, 0.2362, 0.9364], ["Dy", 0.2268, 0.7361, 0.8324], ["O", 0.8572, 0.1496, 0.8079], ["Dy", 0.1661, 0.4999, 0.9577], ["O", 0.1605, 0.4362, 0.4488], ["O", 0.3453, 0.0367, 0.2216], ["O", 0.3901, 0.5005, 0.6262], ["Dy", 0.0214, 0.0394, 0.9115], ["Zr", 0.4186, 0.1832, 0.3093], ["O", 0.6238, 0.0611, 0.8053], ["Dy", 0.9623, 0.4542, 0.1847], ["O", 0.8333, 0.6461, 0.8056], ["O", 0.8254, 0.0471, 0.362], ["O", 0.5513, 0.4314, 0.9804], ["O", 0.9198, 0.7652, 0.3122], ["O", 0.3076, 0.0986, 0.4583], ["O", 0.5544, 0.0661, 0.332], ["Dy", 0.1803, 0.9597, 0.6607], ["O", 0.1055, 0.0834, 0.3185], ["O", 0.309, 0.3, 0.9609], ["O", 0.098, 0.5893, 0.2689], ["Dy", 0.1565, 0.2369, 0.4368], ["Dy", 0.2587, 0.4803, 0.2706], ["Dy", 0.6872, 0.2499, 0.7757], ["O", 0.8094, 0.3998, 0.8231], ["O", 0.1756, 0.6281, 0.5915], ["O", 0.1816, 0.8605, 0.2298], ["Zr", 0.9437, 0.7727, 0.9028], ["O", 0.9047, 0.0136, 0.6021], ["O", 0.1971, 0.0609, 0.9963], ["Dy", 0.572, 0.8758, 0.4874]]}, "structure_after_r2scan": {"lattice_angstrom": [[11.228, 0.352, -0.199], [0.352, 11.481, 0.193], [-0.199, 0.193, 11.544]], "sites_fractional": [["O", 0.6876, 0.4921, 0.5779], ["Dy", 0.1754, 0.2248, 0.109], ["Dy", 0.5214, 0.4732, 0.487], ["Dy", 0.7602, 0.7303, 0.2123], ["O", 0.9066, 0.0705, 0.0386], ["O", 0.1157, 0.9279, 0.4725], ["O", 0.3731, 0.8482, 0.4127], ["Dy", 0.434, 0.1791, 0.6143], ["Dy", 0.9607, 0.0771, 0.2182], ["Zr", 0.2028, 0.4653, 0.616], ["O", 0.2558, 0.2875, 0.6152], ["O", 0.4255, 0.7956, 0.1685], ["Dy", 0.7147, 0.5391, 0.9528], ["Dy", 0.0154, 0.6021, 0.4355], ["O", 0.5842, 0.6012, 0.81], ["O", 0.6099, 0.5564, 0.3397], ["O", 0.3624, 0.8219, 0.9358], ["O", 0.1273, 0.4184, 0.7716], ["Dy", 0.3344, 0.7076, 0.5512], ["O", 0.4926, 0.2863, 0.7666], ["Dy", 0.2834, 0.9269, 0.0717], ["Dy", 0.4642, 0.935, 0.8173], ["O", 0.5293, 0.6877, 0.522], ["O", 0.32, 0.8297, 0.6942], ["O", 0.6006, 0.06, 0.5751], ["Zr", 0.9272, 0.1771, 0.6399], ["O", 0.8394, 0.8967, 0.8684], ["Zr", 0.946, 0.4978, 0.7846], ["O", 0.0802, 0.8919, 0.7578], ["Dy", 0.4576, 0.4744, 0.809], ["O", 0.7113, 0.3301, 0.3678], ["O", 0.3402, 0.0707, 0.7383], ["Dy", 0.7045, 0.1497, 0.4402], ["O", 0.3573, 0.5929, 0.3965], ["O", 0.9036, 0.6881, 0.0739], ["O", 0.2789, 0.2961, 0.2912], ["O", 0.7186, 0.8963, 0.1268], ["Dy", 0.2161, 0.224, 0.8175], ["O", 0.0812, 0.8362, 0.9824], ["O", 0.49, 0.2799, 0.4548], ["O", 0.1477, 0.4086, 0.1273], ["Zr", 0.8175, 0.407, 0.485], ["Dy", 0.9135, 0.8972, 0.4555], ["O", 0.5138, 0.264, 0.1857], ["Zr", 0.2378, 0.9754, 0.3526], ["O", 0.2248, 0.6374, 0.0844], ["Dy", 0.0742, 0.7427, 0.1635], ["O", 0.5866, 0.8451, 0.6977], ["O", 0.7672, 0.8226, 0.554], ["Dy", 0.7259, 0.0197, 0.979], ["O", 0.9774, 0.2603, 0.164], ["O", 0.5074, 0.0308, 0.0164], ["Dy", 0.5444, 0.9462, 0.1936], ["O", 0.6911, 0.2138, 0.9701], ["O", 0.6151, 0.804, 0.3233], ["O", 0.435, 0.5428, 0.1926], ["O", 0.0598, 0.6361, 0.8421], ["O", 0.7609, 0.2614, 0.5989], ["O", 0.088, 0.1257, 0.7121], ["Dy", 0.6167, 0.432, 0.1963], ["O", 0.9408, 0.5022, 0.603], ["O", 0.7819, 0.4198, 0.1006], ["O", 0.8792, 0.5028, 0.3508], ["O", 0.6353, 0.6366, 0.0961], ["O", 0.3187, 0.5826, 0.8766], ["Dy", 0.496, 0.2373, 0.9992], ["Dy", 0.6771, 0.6688, 0.6604], ["Dy", 0.881, 0.2765, 0.9882], ["Dy", 0.7418, 0.9582, 0.6991], ["O", 0.9696, 0.2748, 0.4973], ["O", 0.9688, 0.468, 0.9671], ["Dy", 0.4286, 0.6496, 0.0335], ["Zr", 0.4802, 0.6838, 0.3103], ["O", 0.0603, 0.2342, 0.9305], ["Dy", 0.2108, 0.7551, 0.8345], ["O", 0.8567, 0.1315, 0.797], ["Dy", 0.1729, 0.4878, 0.9598], ["O", 0.1532, 0.443, 0.4486], ["O", 0.3467, 0.0524, 0.2162], ["O", 0.3763, 0.5109, 0.626], ["Dy", 0.0246, 0.0283, 0.8899], ["Zr", 0.4285, 0.1896, 0.3153], ["O", 0.6212, 0.053, 0.8115], ["Dy", 0.9601, 0.4563, 0.1738], ["O", 0.8261, 0.6418, 0.813], ["O", 0.8346, 0.0369, 0.3433], ["O", 0.5455, 0.4357, 0.985], ["O", 0.933, 0.7638, 0.3237], ["O", 0.3126, 0.0998, 0.4646], ["O", 0.5605, 0.0533, 0.3477], ["Dy", 0.1947, 0.9763, 0.6426], ["O", 0.1254, 0.1222, 0.3022], ["O", 0.3038, 0.3091, 0.9665], ["O", 0.0853, 0.5835, 0.2666], ["Dy", 0.1609, 0.2519, 0.439], ["Dy", 0.2605, 0.4931, 0.2574], ["Dy", 0.6861, 0.2447, 0.7775], ["O", 0.8075, 0.3916, 0.8232], ["O", 0.1563, 0.6389, 0.5777], ["O", 0.1475, 0.9078, 0.2133], ["Zr", 0.9356, 0.7496, 0.9126], ["O", 0.8659, 0.0406, 0.5729], ["O", 0.2091, 0.0679, 0.9672], ["Dy", 0.5646, 0.8855, 0.4909]]}, "run_times": ["r²SCAN and HSE06 on the channel's crystal in our DFT code (4 atoms): 11 s on 16 vCPUs (Intel Xeon).", "melt, quench and vibrations of the glass with PET-MAD, 6 runs (104 atoms): 1,072 to 2,290 s each on 4 vCPUs (AMD EPYC, Intel Xeon).", "r²SCAN relaxation of the glass in our DFT code, 6 runs (104 atoms): 164 to 837 s each on 16 vCPUs (Intel Xeon).", "levels of the glass in our DFT code, once with HSE06 and twice with dielectric-dependent PBE0, 6 runs (104 atoms): 377 to 529 s each on 16 vCPUs (Intel Xeon).", "melt and quench of the insulator on the channel with PET-MAD, 10 runs (281 atoms): 565 to 1,528 s each on 16 vCPUs (AMD EPYC, Intel Xeon).", "r²SCAN relaxation of the stack in our DFT code, 10 runs (371 atoms): 270 to 709 s each on 16 vCPUs (AMD EPYC, Intel Xeon)."]}